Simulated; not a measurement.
{"formula": "CaCo(AsO4)(OH)", "space_group": "P2_12_12_1", "property": "Bader charges", "method": {"name": "r²SCAN+U (U = 2.3 eV on Co), with Bader's analysis of the density", "program": "our DFT code", "known_error": "In our tests on over 100 crystals, our DFT code's and VASP's mean charges of an element differed by 0.01 e in the median, and by about 0.3 e at most, in perchlorates, where our DFT code's match a calculation with all the electrons."}, "notes": ["A Bader charge is not an oxidation state: in a salt it's usually smaller, and in an alloy it also counts how the atoms share the space.", "Our own script averages the atoms' charges, and gives any maximum of the density on a bond between two like atoms of a non-metal or metalloid to those atoms.", "The remaining notes are on the crystal's structure and ground state.", "In our tests on oxides, the gap in r²SCAN with a U missed measured ones by 0.5 eV on average, and was about as often too wide as too narrow.", "r²SCAN+U can choose the wrong magnetic order, or give one to a crystal that really has none."], "structure": {"cell": {"a": 5.929, "b": 7.502, "c": 8.976}, "sites": [["Ca", "4a", 0.0235, 0.1299, 0.3296], ["Co", "4a", 0.2445, 0.2586, 0.9938], ["H", "4a", 0.0179, 0.9879, 0.0235], ["As", "4a", 0.0175, 0.6209, 0.821], ["O", "4a", 0.0057, 0.1024, 0.0746], ["O", "4a", 0.0105, 0.9457, 0.5584], ["O", "4a", 0.0921, 0.7894, 0.9362], ["O", "4a", 0.2316, 0.149, 0.7697], ["O", "4a", 0.2423, 0.6019, 0.7049]], "relaxed_in": "r²SCAN+U (U = 2.3 eV on Co)", "starting_structure": "a measured one from the Crystallography Open Database"}, "values": {"mean_charges_e": {"Ca": 1.66, "Co": 1.43, "H": 0.62, "As": 2.79, "O": -1.3}, "mean_basin_volumes_Å3": {"Ca": 12.0, "Co": 9.0, "H": 1.6, "As": 7.7, "O": 13.9}}, "ground_state": {"method": "r²SCAN+U", "program": "our DFT code", "energy_above_hull_meV_per_atom": 0, "magnetic_order": "antiferromagnetic"}, "run_times": {"this_property": ["Our DFT code, r²SCAN+U single point with Bader charges (36 atoms, 120 k-points, spin-polarised): 1.7 min on 16 vCPUs (AMD EPYC)."]}}